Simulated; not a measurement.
{"formula": "CuGaI3Br", "space_group": "P1", "property": "refractive index and optical absorption", "method": {"name": "r²SCAN+rVV10 by independent particles, moved to HSE06's gap, without excitons, local fields, phonons or spin–orbit coupling", "program": "dft", "known_error": "In our tests on 54 crystals with direct gaps over 1.2 eV, it missed the refractive index measured below the gap by 3% on average, while Abbe numbers were about a quarter too high, and absorption near the edge was often only half the measured."}, "notes": ["The onsets share the error of HSE06's gap. In our tests on 80 compounds of Cu or Ag, HSE06 missed the measured gap by 0.35 eV on average, and was usually too narrow.", "The remaining notes are on the crystal's structure and ground state.", "r²SCAN binds monovalent Cu in halides too weakly against divalent Cu and the metal, by 0.3 to 0.5 eV for each Cu atom in our tests against measurement. So it makes the real CuCl, CuBr and CuI unstable, and halides with less Cu too stable.", "r²SCAN+rVV10 puts Cu's and Ag's filled d levels too high, so such a compound's gap is typically 1 to 2 eV too narrow, and can close.", "With spin–orbit coupling a gap in r²SCAN+rVV10 is usually too narrow, so it needn't be nearer the real one than the gap without."], "caution": "Some of these results are doubtful; see the notes after them.", "values": {"refractive_index_at_long_wavelengths": 2.13, "electronic_permittivity": 4.54, "refractive_index_at_589_nm": 2.24, "refractive_index_at_589_nm_by_polarisation": {"at 35° from c": 2.19, "at 45° from b": 2.24, "at 56° from c": 2.28}, "birefringence_at_long_wavelengths": 0.066, "birefringence_at_589_nm": 0.092, "abbe_number": 12, "onset_of_direct_absorption_at_1_per_μm_eV": 3.08, "onset_above_band_gap_eV": 0.09, "onset_of_direct_absorption_at_10_per_μm_eV": 3.33, "direct_absorption_at_589_nm_per_μm": 0, "efficiency_of_an_ideal_solar_cell_0.5_μm_thick_by_direct_absorption_percent": 3.6}, "structure": {"cell": {"a": 5.954, "b": 6.022, "c": 6.995, "alpha": 115.35, "beta": 114.37, "gamma": 89.74}, "sites": [["Cu", "1a", 0, 0, 0], ["Ga", "1a", 0.2424, 0.7493, 0.5073], ["I", "1a", 0.3762, 0.3772, 0.2516], ["I", "1a", 0.6135, 0.129, 0.7582], ["I", "1a", 0.8628, 0.8644, 0.246], ["Br", "1a", 0.1309, 0.644, 0.7527]], "relaxed_in": "r²SCAN+rVV10", "starting_structure": "a calculated one from the Open Quantum Materials Database"}, "ground_state": {"method": "r²SCAN+rVV10", "program": "dft", "energy_above_hull_meV_per_atom": 4, "magnetic_order": "none"}, "notes_on_the_results": {"notes": ["Every transition is moved up by 0.95 eV, which makes the least direct gap 3.04 eV, as in HSE06. The band gap in HSE06 is 2.99 eV, and without phonons nothing is absorbed between the two.", "The transition across r²SCAN+rVV10's least direct gap, at Γ, is allowed: its Kane energy 2|p|²/m is 1.43 eV, as a mean over polarisations. That is summed over the 2 transitions within about 0.03 eV of the lowest.", "The polarisations' onsets lie close together: their spread, from where one reaches 1 per μm to where all do, is 0.07 eV.", "Up to 10 eV, the mean ε₂, smoothed by 0.1 eV, has peaks of 3.0 at 3.5 eV, 4.8 at 5.6 eV and 7.8 at 8.1 eV.", "Sunlight (AM1.5G) offers 1.9 mA/cm² above the band gap of 2.99 eV, of which a film 500 nm thick on a mirror, with no reflection at its front, absorbs 1.5. With only the radiative loss of a perfect absorber with that gap, a film's efficiency would be 3.6%.", "Spin–orbit coupling, which is left out, narrows the least direct gap by 0.23 eV, and may move the onsets by as much."]}, "run_times": {"this_property": ["HSE06 single point (6 atoms, 4×4×4 k-mesh): 30 s on 16 vCPUs (Intel Xeon).", "r²SCAN+rVV10 single point with independent-particle optics (6 atoms, 100 k-points, 81 bands, k·p interpolation between the k-points): 82 s on 4 vCPUs (Intel Xeon).", "r²SCAN+rVV10 single point with independent-particle optics (6 atoms, 100 k-points, 1 k-point for the optics, 13 empty bands): 54 s on 4 vCPUs (Intel Xeon).", "Together these used 17 vCPU-minutes."]}}